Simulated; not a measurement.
{"film": "porous organosilicate glass (SiCOH) with two methyl groups to three Si", "guest": "W", "charge": "+1", "method": "Plane-wave PAW DFT in our DFT code, at Γ, in fixed periodic cells with one added atom of the guest. Many starts were proposed by a learned potential, and r²SCAN found every structure here, with a cutoff of 330 eV, coarse grids and a held total spin. Energies are single points at those structures, with a free spin and the program's search for lower electronic states, in r²SCAN, r²SCAN+rVV10 and PBEsol at 570 eV, and in HSE06 and DD-PBE0 at 510 eV. (The cutoffs are smooth, and the program's warnings quote their upper ends, 10% higher.) Another method may prefer another site, spin or path than r²SCAN's. DD-PBE0 is PBE0 with 1/ε∞ of exact exchange, here 0.54. A full shell with a wide gap was tested for a magnetic state only in r²SCAN. There is no spin–orbit coupling, and no thermal or zero-point term. A cell's highest filled and lowest empty Kohn–Sham levels are given where they lie at the guest, shifted for its images, which can put them outside the gap.", "cells": "The film is modelled by 5 periodic cells, with no surface, which were chosen from 12 for a low energy and a wide gap. Each was built from chosen groups, with no dangling bond, by Wooten, Winer and Weaire's bond switching on our own rough springs, at a chosen 1.12 g/cm³ and around a pore about 1 nm wide, so its chemistry is assumed, and a deposited film has more defects. The learned potential PET-MAD-S 1.6 then relaxed each, with or without a brief anneal, and kept whichever of 50 or more local disturbances lowered it, and r²SCAN+rVV10 relaxed it to zero stress. This record uses 3 of them.", "check_against_measurements": "This film and charge haven't been checked. In the method's main check, which it missed, singly charged ions' barriers in SiO₂ and As₂Se₃ were about a quarter too low. Six looser comparisons were from 56% too low to 31% too high, and four disputed or doubtful measurements were missed by factors of 2 to 9.", "known_errors": "Cells' barriers scatter by a median 21% of their mean. A missed chain leaves a barrier too high, and a missed site too low. Searched twice as hard from another seed, 11 barriers under 2.8 eV moved by a mean of 7% (37% at worst). Higher ones are usually too high: 11 moved by a mean of 12% (39% at worst), mostly downwards. The RPA, at r²SCAN's structures, differed from 113 full shells' barriers by a mean of 4%, and VASP's r²SCAN from 14 barriers by 1%. In cells four times as large, 9 barriers at charge +1 moved by a mean of 1.4%, and 3 other saddles weren't found again. Real films have rarer and deeper traps, and other defects, than a few small cells do.", "film_alone": {"atoms_in_a_cell": {"Si": 27, "C": 18, "O": 45, "H": 54}, "density_g_per_cm3": 1.29, "r²SCAN_permittivity_at_Γ_as_a_median_of_three_cells": {"static": 2.59, "optical": 1.85}, "gap_at_Γ_eV": {"r²SCAN": 6.39, "r²SCAN+rVV10": 6.26, "PBEsol": 5.65, "HSE06": 7.02, "DD-PBE0": 10.24}}, "definitions": "A cell's barrier is the highest top on the lowest chain of hops found that takes the guest from its lowest site to a site at least 10 Å away, and counts from the lowest site. The search, in r²SCAN, pulled the guest from the low sites in many directions, ran elastic bands between some of them, converged the saddles that mattered, and relaxed to both sides of each. The other methods were run only at the first site and r²SCAN's one or two highest tops, so they can miss their own highest. It's that atom's own barrier, with no field and no other defect. The charge is the whole cell's, and the barrier has no correction for its images. The film's strain energy is that of its atoms as they stand, with the guest taken away, over the untouched film. Its lasting change compares the last site with the first, each emptied and relaxed. Two of the film's atoms count as bonded up to 0.33 Å over their covalent radii's sum, unless both are Si, Ge, B or P and they share two or more N, O or C neighbours. A bond is listed as broken or made only if their distance also changes by over 0.5 Å, and a metal's contacts with metals, Si or Ge aren't listed.", "this_charge's_mean_energy_over_the_stablest_at_mid-gap_eV": {"r²SCAN": 0.6, "HSE06": 0.14}, "mean_barrier_eV": {"r²SCAN": 2.54, "r²SCAN+rVV10": 2.52, "PBEsol": 2.46, "HSE06": 2.58, "DD-PBE0": 2.66}, "methods_spread_percent_of_r²SCAN's": 8, "methods_agree_on_the_cells'_order": false, "rates": {"about": "log₁₀ of the rate a second of such a move, from each method's mean barrier, with an assumed prefactor of 10¹³ a second, no field, and the film and the charge unchanged. An error of 0.2 eV is 1.5 powers of ten at 400 °C.", "100 °C": {"r²SCAN": -21.3, "r²SCAN+rVV10": -21.0, "PBEsol": -20.2, "HSE06": -21.8, "DD-PBE0": -22.9, "r²SCAN's_slowest_and_fastest_cells": [-28.5, -7.7]}, "400 °C": {"r²SCAN": -6.0, "r²SCAN+rVV10": -5.9, "PBEsol": -5.4, "HSE06": -6.3, "DD-PBE0": -6.9, "r²SCAN's_slowest_and_fastest_cells": [-10.0, 1.5]}}, "by_cell": {"cell 1": {"search": "677 pulls (97 of them drawing together atoms of the film that had lost a bond) and 29 bands met 426 sites and 31 converged saddles, in 42,840 force calls, of which the last 8,468 gained little or nothing.", "barrier_eV": {"r²SCAN": 1.53, "r²SCAN+rVV10": 1.46, "PBEsol": 1.73, "HSE06": 1.61, "DD-PBE0": 1.5}, "r²SCAN": {"lowest_site": {"film's_bonds_changed": {"broken": {"C–H": 2}}, "neighbours_Å": "H 1.69, H 1.69, C 1.82, H 1.93, O 2.14, O 2.25", "guest's_Bader_charge_e": 1.79, "cell's_moment_μB": 1.0, "guest's_Hirshfeld_moment_μB": 0.95, "highest_filled_level": {"over_the_film's_valence_edge_eV": 0.73, "share_on_the_guest": 0.65}, "lowest_empty_level": {"over_the_film's_valence_edge_eV": 3.12, "share_on_the_guest": 0.6}, "film's_strain_energy_eV": 10.24, "atoms_within_3.6_Å_of_the_guest_xyz": "H -0.96 1.37 -0.23; H 1.13 1.05 0.70; C 0.93 -0.07 -1.57; H 0.16 0.77 -1.77; O -0.01 -1.13 1.82; O -1.90 -1.15 0.34; Si -1.59 -1.75 1.87; H -0.86 2.19 2.17; Si 1.41 -1.37 2.76; O 2.50 -1.73 1.61"}, "highest_top": {"distance_from_the_lowest_site_Å": 9.8, "film's_bonds_changed_since_then": {"broken": {"C–H": 2}, "made": {"C–H": 2}}, "neighbours_Å": "H 1.66, H 1.68, C 2.04, H 2.06, O 2.11, C 2.12", "guest's_Bader_charge_e": 1.82, "cell's_moment_μB": 1.0, "guest's_Hirshfeld_moment_μB": 0.89, "highest_filled_level": {"over_the_film's_valence_edge_eV": 0.76, "share_on_the_guest": 0.61}, "lowest_empty_level": {"over_the_film's_valence_edge_eV": 2.49, "share_on_the_guest": 0.45}, "film's_strain_energy_eV": 10.32, "atoms_within_3.6_Å_of_the_guest_xyz": "H -0.76 1.32 0.66; H 0.66 1.36 -0.73; C -2.04 -0.02 0.10; H -0.22 0.53 1.98; O 0.00 -0.96 -1.87; C 1.54 -1.43 0.26; H -2.42 -1.03 -0.11; H 2.46 -0.86 0.47; H -2.57 0.40 0.95; C 0.58 0.25 2.72; Si 1.37 -1.94 -1.50; H 1.47 -2.26 0.96; H 0.92 -0.78 2.64; H 1.43 0.92 2.63; Si -2.63 1.00 -1.40; O -2.00 0.38 -2.79; O -2.05 2.49 -1.28; Si -1.04 -0.83 -3.21"}, "hops": [{"top_eV": 0.86, "top_is": "the highest point of a pull or a band, as no saddle converged", "neighbours_at_the_top_Å": "H 1.68, H 1.69, C 1.77, H 1.90, O 2.24, O 2.62", "next_site_eV": 0.11, "neighbours_there_Å": "H 1.69, H 1.69, C 1.85, O 2.17, O 2.18", "guest_moves_Å": 4.5, "film's_largest_move_Å": 6.6, "lesser_sites_passed": 4}, {"top_eV": 1.41, "top_is": "the highest point of a pull or a band, as no saddle converged", "neighbours_at_the_top_Å": "H 1.68, C 2.12, O 2.14, H 2.33, O 2.83", "next_site_eV": 0.43, "neighbours_there_Å": "H 1.67, H 1.67, C 2.07, O 2.12, C 2.13, O 2.48", "guest_moves_Å": 3.2, "film's_largest_move_Å": 2.8, "lesser_sites_passed": 8}, {"top_eV": 0.99, "top_is": "the highest point of a pull or a band, as no saddle converged", "neighbours_at_the_top_Å": "H 1.68, H 2.02, C 2.13, O 2.17, O 2.21", "next_site_eV": 0.47, "neighbours_there_Å": "H 1.68, C 2.11, O 2.19, O 2.19", "guest_moves_Å": 2.3, "film's_largest_move_Å": 3.5, "lesser_sites_passed": 5}, {"top_eV": 1.44, "neighbours_at_the_top_Å": "H 1.67, C 2.11, O 2.12, H 2.26, H 2.33", "next_site_eV": 0.09, "neighbours_there_Å": "H 1.66, H 1.66, C 2.07, C 2.10, O 2.15, O 2.48", "guest_moves_Å": 1.5, "film's_largest_move_Å": 3.7, "lesser_sites_passed": 3}, {"top_eV": 1.53, "top_is": "the highest point of a pull or a band, as no saddle converged", "neighbours_at_the_top_Å": "H 1.66, H 1.68, C 2.04, H 2.06, O 2.11, C 2.12", "next_site_eV": 0.55, "neighbours_there_Å": "H 1.68, H 1.68, C 2.03, C 2.07, O 2.21, O 2.87", "guest_moves_Å": 1.4, "film's_largest_move_Å": 1.4, "lesser_sites_passed": 2}, {"top_eV": 1.52, "neighbours_at_the_top_Å": "H 1.72, C 2.12, O 2.22, O 2.24", "next_site_eV": 1.01, "neighbours_there_Å": "H 1.70, H 1.92, C 2.13, O 2.21, O 2.34, H 2.49, H 2.50", "guest_moves_Å": 2.9, "film's_largest_move_Å": 2.6, "lesser_sites_passed": 5}], "film's_bonds_changed_at_the_end": {"broken": {"C–H": 2}, "made": {"C–H": 3}}, "lasting_change_in_the_film_eV": -0.07}}, "cell 2": {"search": "196 pulls (37 of them drawing together atoms of the film that had lost a bond) and 2 bands met 162 sites and 5 converged saddles, in 10,170 force calls, of which the last 8,273 gained little or nothing.", "barrier_eV": {"r²SCAN": 3.07, "r²SCAN+rVV10": 3.1, "PBEsol": 2.57, "HSE06": 3.1, "DD-PBE0": 3.42}, "r²SCAN": {"lowest_site": {"film's_bonds_changed": {"broken": {"C–H": 2}}, "neighbours_Å": "H 1.67, H 1.67, C 1.82, H 1.96, O 2.17, O 2.40, O 2.83", "guest's_Bader_charge_e": 1.76, "cell's_moment_μB": 1.0, "guest's_Hirshfeld_moment_μB": 0.91, "highest_filled_level": {"over_the_film's_valence_edge_eV": 1.15, "share_on_the_guest": 0.62}, "lowest_empty_level": {"over_the_film's_valence_edge_eV": 3.4, "share_on_the_guest": 0.58}, "film's_strain_energy_eV": 9.89, "atoms_within_3.6_Å_of_the_guest_xyz": "H 1.36 0.55 0.81; H -0.56 0.85 1.33; C 0.19 -1.66 0.72; H -0.66 -1.24 1.38; O 1.07 0.92 -1.65; O -2.23 0.32 -0.83; O -0.72 -0.53 -2.69; Si 0.62 0.28 -3.17; Si -2.31 -0.19 -2.42; Si 2.43 1.94 -1.32"}, "highest_top": {"distance_from_the_lowest_site_Å": 4.0, "film's_bonds_changed_since_then": "none", "neighbours_Å": "H 1.67, H 1.68, C 1.76, H 2.15, H 2.39, O 2.53", "guest's_Bader_charge_e": 1.44, "cell's_moment_μB": 1.0, "guest's_Hirshfeld_moment_μB": 0.74, "highest_filled_level": {"over_the_film's_valence_edge_eV": -0.48, "share_on_the_guest": 0.48}, "lowest_empty_level": {"over_the_film's_valence_edge_eV": 1.42, "share_on_the_guest": 0.48}, "film's_strain_energy_eV": 12.19, "atoms_within_3.6_Å_of_the_guest_xyz": "H 0.11 1.54 -0.64; H 1.30 0.33 -1.00; C 0.93 0.44 1.43; H -1.89 0.99 -0.26; C -2.38 -0.01 -0.17; H -2.19 -0.50 0.81; Si 2.30 -0.80 0.05; O -0.75 -1.08 -2.16; H 1.58 0.72 2.26; H -1.93 0.41 2.37; Si -2.33 -1.16 -1.65; O 2.25 -2.03 1.10; O 2.67 -1.45 -1.40; O 0.15 -2.01 2.75; H -3.43 0.30 -0.06; O 3.52 0.18 0.48"}, "hops": [{"top_eV": 1.8, "top_is": "the highest point of a pull or a band, as no saddle converged", "neighbours_at_the_top_Å": "H 1.67, H 1.68, C 1.84, O 2.33, O 2.37, O 2.38", "next_site_eV": 0.61, "neighbours_there_Å": "H 1.66, H 1.68, C 1.83, O 2.36, O 2.37, O 2.47, O 2.76", "guest_moves_Å": 2.3, "film's_largest_move_Å": 2.7, "lesser_sites_passed": 2}, {"top_eV": 3.07, "top_is": "the highest point of a pull or a band, as no saddle converged", "neighbours_at_the_top_Å": "H 1.67, H 1.68, C 1.76, H 2.15, H 2.39, O 2.53", "next_site_eV": 1.22, "neighbours_there_Å": "H 1.70, C 1.75, H 1.76, H 2.08, O 2.25, H 2.38", "guest_moves_Å": 3.8, "film's_largest_move_Å": 3.0, "lesser_sites_passed": 1}, {"top_eV": 2.08, "neighbours_at_the_top_Å": "H 1.69, C 1.75, H 1.96, O 2.27, H 2.33, O 2.44, H 2.50", "next_site_eV": 1.75, "neighbours_there_Å": "H 1.69, C 1.74, H 1.95, H 2.17, O 2.20, O 2.67", "guest_moves_Å": 2.7, "film's_largest_move_Å": 2.6, "lesser_sites_passed": 3}, {"top_eV": 2.36, "neighbours_at_the_top_Å": "H 1.67, C 1.75, H 1.88, H 2.24, O 2.33, O 2.49", "next_site_eV": 1.4, "neighbours_there_Å": "H 1.69, C 1.75, H 2.02, O 2.17, H 2.28, O 2.49, O 2.60", "guest_moves_Å": 3.1, "film's_largest_move_Å": 4.9, "lesser_sites_passed": 1}, {"top_eV": 1.79, "top_is": "the highest point of a pull or a band, as no saddle converged", "neighbours_at_the_top_Å": "H 1.68, C 1.75, H 2.00, O 2.15, H 2.32, H 2.50, O 2.55", "next_site_eV": 1.56, "neighbours_there_Å": "H 1.68, C 1.75, H 2.01, O 2.15, H 2.29, H 2.33, O 2.56", "guest_moves_Å": 0.3, "film's_largest_move_Å": 1.9}, {"top_eV": 2.23, "top_is": "the highest point of a pull or a band, as no saddle converged", "neighbours_at_the_top_Å": "H 1.69, C 1.73, O 2.14, H 2.17, O 2.32, H 2.42", "next_site_eV": 1.59, "neighbours_there_Å": "H 1.69, C 1.74, H 1.98, O 2.16, O 2.27", "guest_moves_Å": 1.4, "film's_largest_move_Å": 3.3}], "film's_bonds_changed_at_the_end": {"broken": {"Si–C": 1}, "made": {"Si–H": 1}}, "lasting_change_in_the_film_eV": 0.78}}, "cell 3": {"search": "342 pulls (15 of them drawing together atoms of the film that had lost a bond) and 4 bands met 239 sites and 9 converged saddles, in 17,295 force calls, of which the last 7,591 gained little or nothing.", "barrier_eV": {"r²SCAN": 3.02, "r²SCAN+rVV10": 3.0, "PBEsol": 3.1, "HSE06": 3.02, "DD-PBE0": 3.06}, "r²SCAN": {"lowest_site": {"film's_bonds_changed": {"broken": {"C–H": 1}}, "neighbours_Å": "H 1.69, C 2.14, O 2.18, O 2.19, O 2.37, O 2.54", "guest's_Bader_charge_e": 1.56, "cell's_moment_μB": 3.0, "guest's_Hirshfeld_moment_μB": 2.47, "highest_filled_level": {"over_the_film's_valence_edge_eV": 1.57, "share_on_the_guest": 0.68}, "lowest_empty_level": {"over_the_film's_valence_edge_eV": 4.07, "share_on_the_guest": 0.59}, "film's_strain_energy_eV": 5.92, "atoms_within_3.6_Å_of_the_guest_xyz": "H -0.73 -0.09 -1.52; C -0.04 2.14 0.03; O -1.51 -0.53 1.49; O 1.90 0.61 -0.90; O 0.38 -2.32 -0.30; O 0.84 -0.30 2.38; H -0.95 2.58 -0.38; H 0.16 2.58 1.01; Si 1.37 2.23 -1.12; Si -0.51 -1.16 2.67; Si 3.13 -0.44 -0.54; O 3.09 -0.69 1.07; Si 1.39 -2.63 -1.62; Si -3.08 0.13 1.53; O -0.25 -2.70 2.25; Si -0.19 -3.43 0.80; H 0.58 -1.07 -3.32; O 2.76 -1.81 -1.31; O -3.55 0.14 -0.01; Si 2.51 -0.39 2.55"}, "highest_top": {"distance_from_the_lowest_site_Å": 3.4, "film's_bonds_changed_since_then": {"made": {"C–H": 1}}, "neighbours_Å": "O 2.10, O 2.16, O 2.50", "guest's_Bader_charge_e": 0.85, "cell's_moment_μB": 5.0, "guest's_Hirshfeld_moment_μB": 4.18, "highest_filled_level": {"over_the_film's_valence_edge_eV": 2.93, "share_on_the_guest": 0.7}, "lowest_empty_level": {"over_the_film's_valence_edge_eV": 4.12, "share_on_the_guest": 0.51}, "film's_strain_energy_eV": 2.35, "atoms_within_3.6_Å_of_the_guest_xyz": "O 1.60 0.54 1.26; O -1.10 -1.86 -0.06; O 0.98 2.03 -1.09; H -2.81 0.39 0.51; O 1.28 -2.73 0.58; Si 1.02 1.20 2.71; Si 3.16 0.15 0.73; Si -0.24 -3.21 0.57; Si 2.36 1.50 -1.87; O 3.24 0.65 -0.79; Si -2.79 -1.89 -0.42; C -3.43 -0.18 -0.19; O 0.19 0.08 3.48; O 0.15 2.51 2.41; H -1.94 2.20 -1.98"}, "hops": [{"top_eV": 1.35, "top_is": "the highest point of a pull or a band, as no saddle converged", "neighbours_at_the_top_Å": "H 1.66, C 2.14, O 2.21, O 2.55", "next_site_eV": 0.41, "neighbours_there_Å": "H 1.67, C 2.11, O 2.18, O 2.34, O 2.56", "guest_moves_Å": 2.0, "film's_largest_move_Å": 3.2, "lesser_sites_passed": 4}, {"top_eV": 1.15, "top_is": "the highest point of a pull or a band, as no saddle converged", "neighbours_at_the_top_Å": "H 1.67, O 2.06, C 2.11, H 2.25", "next_site_eV": 0.53, "neighbours_there_Å": "H 1.68, C 2.12, O 2.19, O 2.24, H 2.32", "guest_moves_Å": 0.9, "film's_largest_move_Å": 1.4, "lesser_sites_passed": 1}, {"top_eV": 1.43, "top_is": "the highest point of a pull or a band, as no saddle converged", "neighbours_at_the_top_Å": "H 1.67, C 2.04, O 2.10", "next_site_eV": 0.16, "neighbours_there_Å": "H 1.69, C 2.14, O 2.17, O 2.19, O 2.40, O 2.58", "guest_moves_Å": 3.3, "film's_largest_move_Å": 5.1, "lesser_sites_passed": 2}, {"top_eV": 2.1, "neighbours_at_the_top_Å": "H 1.88, O 2.27, O 2.28, O 2.39", "next_site_eV": 1.06, "neighbours_there_Å": "C 2.10, O 2.31, O 2.33, Si 2.55, O 2.64", "guest_moves_Å": 2.2, "film's_largest_move_Å": 3.3, "lesser_sites_passed": 2}, {"top_eV": 3.02, "top_is": "the highest point of a pull or a band, as no saddle converged", "neighbours_at_the_top_Å": "O 2.10, O 2.16, O 2.50", "next_site_eV": 1.26, "neighbours_there_Å": "O 2.13, O 2.16, O 2.60", "guest_moves_Å": 2.0, "film's_largest_move_Å": 2.4}, {"top_eV": 2.34, "neighbours_at_the_top_Å": "O 2.08, O 2.68", "next_site_eV": 2.1, "neighbours_there_Å": "O 2.06, O 2.81", "guest_moves_Å": 7.6, "film's_largest_move_Å": 1.6, "lesser_sites_passed": 6}], "film's_bonds_changed_at_the_end": {"made": {"C–H": 1}}, "lasting_change_in_the_film_eV": 0.0}}}, "doubts": ["Some of these results are doubtful; see the notes after them."], "notes_on_the_results": {"doubts": ["The highest top in cell 1 is the highest point of a pull or a band, as no saddle converged, so it's rough.", "In cell 1 the single points put the barrier far from the search's own, so an electronic state probably differs.", "In cell 1 the guest leaves the film damaged, so a lower way probably exists, which may be a collective one.", "The highest top in cell 2 is the highest point of a pull or a band, as no saddle converged, so it's rough.", "In cell 2 the guest leaves the film damaged, so a lower way probably exists, which may be a collective one.", "At the highest top in cell 3, the state in r²SCAN, r²SCAN+rVV10, PBEsol, HSE06 and DD-PBE0 has a moment of about 5 μB, but the structure was found with 3.", "At the highest top in cell 3, the program questions the state or energy in r²SCAN, r²SCAN+rVV10 and PBEsol (changed_orbitals).", "The highest top in cell 3 is the highest point of a pull or a band, as no saddle converged, so it's rough.", "In cell 3 the single points put the barrier far from the search's own, so an electronic state probably differs."]}, "run_times": ["further relaxations at one charge, in r²SCAN at the searches' cutoff, in our DFT code, 3 runs (145 atoms): 276 to 289 s each on one H100.", "a stretch of the search for hops, in r²SCAN at the searches' cutoff, in our DFT code, 9 runs (145 atoms): 70 to 4,234 s each on one H100.", "searches for saddles and their ends with a learned potential, and not DFT, 6 runs (145 atoms): 514 to 726 s each on one shared H100.", "single points in r²SCAN, with the search for lower states, in our DFT code, 11 runs (144 to 145 atoms): 212 to 1,865 s each on 8 vCPUs (AMD EPYC 9755, Intel Xeon 6975P-C).", "single points in r²SCAN, then r²SCAN+rVV10, then PBEsol, with the search for lower states, in our DFT code, 7 runs (145 atoms): 206 to 1,306 s each on 8 vCPUs (AMD EPYC 9755).", "single points in HSE06, then DD-PBE0, with the search for lower states, in our DFT code, 7 runs (145 atoms): 29 to 117 s each on one H100.", "relaxations of the film with the guest taken out, in r²SCAN at the searches' cutoff, in our DFT code, 3 runs (144 atoms): 337 to 902 s each on 4 vCPUs (AMD EPYC 9755)."]}